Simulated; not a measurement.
{"formula": "NaLi2TcO4", "space_group": "I-42m", "property": "band gap", "method": {"name": "HSE06, without phonons or spin–orbit coupling", "program": "dft", "known_error": "In our one test on a magnet of a 4d or 5d metal HSE06's gap was about 2 eV wider than the measured one, and in 44 magnetic insulators of 3d metals it missed by 0.7 eV on average."}, "notes": ["Whether the gap is direct is judged in the zone of the magnetic cell, which is twice as large as the crystal's primitive cell and folds its bands.", "Excitations within a partly filled d shell can absorb light far below this gap.", "The remaining notes are on the crystal's structure and ground state.", "r²SCAN can choose the wrong magnetic order, or give one to a crystal that really has none."], "structure": {"cell": {"a": 5.149, "c": 7.032}, "sites": [["Na", "2a", 0, 0, 0], ["Li", "4d", 0, 0.5, 0.25], ["Tc", "2b", 0, 0, 0.5], ["O", "8i", 0.2099, 0.2099, 0.3561]], "relaxed_in": "r²SCAN", "starting_structure": "a calculated one from the Alexandria database"}, "values": {"band_gap_eV": 2.95, "gap_type": "indirect", "least_direct_gap_eV": 3.12}, "ground_state": {"method": "r²SCAN", "program": "dft", "energy_above_hull_meV_per_atom": 69, "band_gap_eV": 1.65, "magnetic_order": "antiferromagnetic"}, "run_times": {"this_property": ["HSE06 single point with band energies (16 atoms, 32 k-points, bands at 1 k-point, spin-polarised): 15 s on 16 vCPUs (Intel Xeon)."]}}